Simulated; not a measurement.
{"series": "On fluorinated β-Ga₂O₃(010), with 11.6 F per nm², a reagent hands one H to one Ga atom, and leaves with one of the surface's halogen atoms", "what_changes": "the reagent", "about": "These values are gathered from the members' own records, and the series may have further members that aren't given here. A pair of members is compared in the methods that have both. The methods disagree on it if two put it in opposite orders, each by more than any stated margin, and it's otherwise too close to tell if one is within that margin. Signs are counted likewise. A percentage is null where the mean size is within the margin. Agreement between methods doesn't show that they're right.", "quantities": [{"quantity": "the barrier from the lowest earlier minimum on the surface to the saddle, in eV", "methods_and_checks": ["A model of a step in thermal atomic layer etching. Materials and reagents are varied systematically, so this pair needn't be a known or workable etch. A star marks what is bound to the surface. Each gas is the one written molecule, though some would condense or form dimers, as those of Al and Ga do strongly. Plane-wave PAW DFT on slabs in the DFT code, with no zero-point terms. A learned potential proposed the structures, r²SCAN+rVV10 converged them, and any other method is a single point on those. This sort missed our check against the temperatures at which chlorosilanes begin to exchange Cl for F on fluoride powders, which tests only an order. Over 14 cases, the path's highest point over the free reagent in r²SCAN+rVV10 put 16 of 22 like pairs (73%) in the measured order, where the mark was 75% and chance gives 50%. No other reagent or sort of surface was tested. Si(CH₃)₄, which doesn't react, lay above SiCl₄ on 5 of the 5 fluorides that have both values, where the mark was 5 of 6. No single step's measured barrier was found. RPBE has no dispersion term, so can put a state that dispersion binds, as it does a large adsorbed molecule, far too high. The methods' agreement is therefore also counted without it. A search with twice the effort and another seed led DFT to a highest saddle or a product over 0.1 eV lower in 8 of 28 repeated cases (by up to 1.19 eV), and to another sort of outcome in 3. On bare oxides alone, it found a lower one in 4 of 7. "], "members": [{"member": "AlH(CH₃)₂", "note": "F* + AlH(CH₃)₂ → H* + AlF(CH₃)₂. Al goes to a bridging F of the same Ga atom. In r²SCAN+rVV10 this path's own products lie 1.3 eV above the saddle. It's on the prepared surface, which can rebuild to a lower form.", "r²SCAN+rVV10": 0.51, "HSE06-D3(BJ)": 0.47, "rev-vdW-DF2": 0.43, "RPBE": 0.38}, {"member": "SiHCl(CH₃)₂", "note": "F* + SiHCl(CH₃)₂ → H* + SiFCl(CH₃)₂. Si goes to a bridging F of the same Ga atom. It's on the prepared surface, which can rebuild to a lower form.", "r²SCAN+rVV10": 0.52, "HSE06-D3(BJ)": 0.46, "rev-vdW-DF2": 0.49, "RPBE": 0.52, "ωB97M-V": 0.54}, {"member": "SiH₄", "note": "F* + SiH₄ → H* + SiH₃F. Si goes to a bridging F of the same Ga atom. It's on the prepared surface, which can rebuild to a lower form.", "r²SCAN+rVV10": 0.47, "HSE06-D3(BJ)": 0.41, "rev-vdW-DF2": 0.47, "RPBE": 0.53, "ωB97M-V": 0.51}], "agreement": {"margin": 0.03, "all methods but RPBE": {"on_each_member's_sign": {"agree": 3, "disagree": 0}, "on_each_pair's_order": {"agree": 0, "disagree": 1, "too_close_to_tell": 2}}, "all methods": {"on_each_member's_sign": {"agree": 3, "disagree": 0}, "on_each_pair's_order": {"agree": 0, "disagree": 1, "too_close_to_tell": 2}}, "HSE06-D3(BJ) against r²SCAN+rVV10": {"on_each_member's_sign": {"agree": 3, "disagree": 0}, "on_each_pair's_order": {"agree": 2, "disagree": 0, "too_close_to_tell": 1}, "mean_difference": -0.0533, "mean_absolute_difference_as_percent_of_the_mean_size": 10.7, "mean_absolute_difference_in_changes_between_members_as_percent_of_their_mean_size": 40.0}, "rev-vdW-DF2 against r²SCAN+rVV10": {"on_each_member's_sign": {"agree": 3, "disagree": 0}, "on_each_pair's_order": {"agree": 0, "disagree": 1, "too_close_to_tell": 2}, "mean_difference": -0.0367, "mean_absolute_difference_as_percent_of_the_mean_size": 7.3, "mean_absolute_difference_in_changes_between_members_as_percent_of_their_mean_size": 160.0}, "ωB97M-V against r²SCAN+rVV10": {"on_each_member's_sign": {"agree": 2, "disagree": 0}, "on_each_pair's_order": {"agree": 0, "disagree": 0, "too_close_to_tell": 1}, "mean_difference": 0.03, "mean_absolute_difference_as_percent_of_the_mean_size": 6.1, "mean_absolute_difference_in_changes_between_members_as_percent_of_their_mean_size": 40.0}, "RPBE against r²SCAN+rVV10": {"on_each_member's_sign": {"agree": 3, "disagree": 0}, "on_each_pair's_order": {"agree": 0, "disagree": 1, "too_close_to_tell": 2}, "mean_difference": -0.0233, "mean_absolute_difference_as_percent_of_the_mean_size": 12.7, "mean_absolute_difference_in_changes_between_members_as_percent_of_their_mean_size": 380.0}}}, {"quantity": "the largest rise on the whole way from the reactants to the products, any desorption included, in eV", "methods_and_checks": ["A model of a step in thermal atomic layer etching. Materials and reagents are varied systematically, so this pair needn't be a known or workable etch. A star marks what is bound to the surface. Each gas is the one written molecule, though some would condense or form dimers, as those of Al and Ga do strongly. Plane-wave PAW DFT on slabs in the DFT code, with no zero-point terms. A learned potential proposed the structures, r²SCAN+rVV10 converged them, and any other method is a single point on those. This sort missed our check against the temperatures at which chlorosilanes begin to exchange Cl for F on fluoride powders, which tests only an order. Over 14 cases, the path's highest point over the free reagent in r²SCAN+rVV10 put 16 of 22 like pairs (73%) in the measured order, where the mark was 75% and chance gives 50%. No other reagent or sort of surface was tested. Si(CH₃)₄, which doesn't react, lay above SiCl₄ on 5 of the 5 fluorides that have both values, where the mark was 5 of 6. No single step's measured barrier was found. RPBE has no dispersion term, so can put a state that dispersion binds, as it does a large adsorbed molecule, far too high. The methods' agreement is therefore also counted without it. A search with twice the effort and another seed led DFT to a highest saddle or a product over 0.1 eV lower in 8 of 28 repeated cases (by up to 1.19 eV), and to another sort of outcome in 3. On bare oxides alone, it found a lower one in 4 of 7. "], "members": [{"member": "AlH(CH₃)₂", "note": "F* + AlH(CH₃)₂ → H* + AlF(CH₃)₂. Al goes to a bridging F of the same Ga atom. In r²SCAN+rVV10 this path's own products lie 1.3 eV above the saddle. It's on the prepared surface, which can rebuild to a lower form. In r²SCAN+rVV10 it is the leaving molecule's desorption (with any later settling of the surface), after the exchange, from the most strongly bound state that a separate search found, into which no path was calculated. Along the path alone it's 1.80 eV. ", "HSE06-D3(BJ)": 2.08, "rev-vdW-DF2": 1.82, "RPBE": 1.05}, {"member": "SiHCl(CH₃)₂", "note": "F* + SiHCl(CH₃)₂ → H* + SiFCl(CH₃)₂. Si goes to a bridging F of the same Ga atom. It's on the prepared surface, which can rebuild to a lower form. In r²SCAN+rVV10 it is the leaving molecule's desorption (with any later settling of the surface), after the exchange, from the most strongly bound state that a separate search found, into which no path was calculated. Along the path alone it's 0.99 eV.", "r²SCAN+rVV10": 1.16, "HSE06-D3(BJ)": 1.08, "rev-vdW-DF2": 0.9, "RPBE": 0.52, "ωB97M-V": 1.15}, {"member": "SiH₄", "note": "F* + SiH₄ → H* + SiH₃F. Si goes to a bridging F of the same Ga atom. It's on the prepared surface, which can rebuild to a lower form.", "r²SCAN+rVV10": 0.87, "HSE06-D3(BJ)": 0.76, "rev-vdW-DF2": 0.62, "RPBE": 0.53, "ωB97M-V": 0.85}]}, {"quantity": "the saddle's energy from the gas, in eV", "methods_and_checks": ["A model of a step in thermal atomic layer etching. Materials and reagents are varied systematically, so this pair needn't be a known or workable etch. A star marks what is bound to the surface. Each gas is the one written molecule, though some would condense or form dimers, as those of Al and Ga do strongly. Plane-wave PAW DFT on slabs in the DFT code, with no zero-point terms. A learned potential proposed the structures, r²SCAN+rVV10 converged them, and any other method is a single point on those. This sort missed our check against the temperatures at which chlorosilanes begin to exchange Cl for F on fluoride powders, which tests only an order. Over 14 cases, the path's highest point over the free reagent in r²SCAN+rVV10 put 16 of 22 like pairs (73%) in the measured order, where the mark was 75% and chance gives 50%. No other reagent or sort of surface was tested. Si(CH₃)₄, which doesn't react, lay above SiCl₄ on 5 of the 5 fluorides that have both values, where the mark was 5 of 6. No single step's measured barrier was found. RPBE has no dispersion term, so can put a state that dispersion binds, as it does a large adsorbed molecule, far too high. The methods' agreement is therefore also counted without it. A search with twice the effort and another seed led DFT to a highest saddle or a product over 0.1 eV lower in 8 of 28 repeated cases (by up to 1.19 eV), and to another sort of outcome in 3. On bare oxides alone, it found a lower one in 4 of 7. "], "members": [{"member": "AlH(CH₃)₂", "note": "F* + AlH(CH₃)₂ → H* + AlF(CH₃)₂. Al goes to a bridging F of the same Ga atom. In r²SCAN+rVV10 this path's own products lie 1.3 eV above the saddle. It's on the prepared surface, which can rebuild to a lower form.", "r²SCAN+rVV10": -2.34, "HSE06-D3(BJ)": -2.29, "rev-vdW-DF2": -2.07, "RPBE": -1.18}, {"member": "SiHCl(CH₃)₂", "note": "F* + SiHCl(CH₃)₂ → H* + SiFCl(CH₃)₂. Si goes to a bridging F of the same Ga atom. It's on the prepared surface, which can rebuild to a lower form.", "r²SCAN+rVV10": -0.53, "HSE06-D3(BJ)": -0.54, "rev-vdW-DF2": -0.37, "RPBE": 0.49, "ωB97M-V": -0.42}, {"member": "SiH₄", "note": "F* + SiH₄ → H* + SiH₃F. Si goes to a bridging F of the same Ga atom. It's on the prepared surface, which can rebuild to a lower form.", "r²SCAN+rVV10": -0.18, "HSE06-D3(BJ)": -0.21, "rev-vdW-DF2": -0.06, "RPBE": 0.51, "ωB97M-V": -0.07}], "agreement": {"margin": 0.03, "all methods but RPBE": {"on_each_member's_sign": {"agree": 3, "disagree": 0}, "on_each_pair's_order": {"agree": 3, "disagree": 0}}, "all methods": {"on_each_member's_sign": {"agree": 1, "disagree": 2}, "on_each_pair's_order": {"agree": 2, "disagree": 0, "too_close_to_tell": 1}}, "HSE06-D3(BJ) against r²SCAN+rVV10": {"on_each_member's_sign": {"agree": 3, "disagree": 0}, "on_each_pair's_order": {"agree": 3, "disagree": 0}, "mean_difference": 0.00333, "mean_absolute_difference_as_percent_of_the_mean_size": 3.0, "mean_absolute_difference_in_changes_between_members_as_percent_of_their_mean_size": 3.7}, "rev-vdW-DF2 against r²SCAN+rVV10": {"on_each_member's_sign": {"agree": 3, "disagree": 0}, "on_each_pair's_order": {"agree": 3, "disagree": 0}, "mean_difference": 0.183, "mean_absolute_difference_as_percent_of_the_mean_size": 18.0, "mean_absolute_difference_in_changes_between_members_as_percent_of_their_mean_size": 6.9}, "ωB97M-V against r²SCAN+rVV10": {"on_each_member's_sign": {"agree": 2, "disagree": 0}, "on_each_pair's_order": {"agree": 1, "disagree": 0}, "mean_difference": 0.11, "mean_absolute_difference_as_percent_of_the_mean_size": 31.0, "mean_absolute_difference_in_changes_between_members_as_percent_of_their_mean_size": 0.0}, "RPBE against r²SCAN+rVV10": {"on_each_member's_sign": {"agree": 1, "disagree": 2}, "on_each_pair's_order": {"agree": 2, "disagree": 0, "too_close_to_tell": 1}, "mean_difference": 0.957, "mean_absolute_difference_as_percent_of_the_mean_size": 94.1, "mean_absolute_difference_in_changes_between_members_as_percent_of_their_mean_size": 21.8}}}, {"quantity": "the adsorption energy, in eV", "methods_and_checks": ["A model of a step in thermal atomic layer etching. Materials and reagents are varied systematically, so this pair needn't be a known or workable etch. A star marks what is bound to the surface. Each gas is the one written molecule, though some would condense or form dimers, as those of Al and Ga do strongly. Plane-wave PAW DFT on slabs in the DFT code, with no zero-point terms. A learned potential proposed the structures, r²SCAN+rVV10 converged them, and any other method is a single point on those. This sort missed our check against the temperatures at which chlorosilanes begin to exchange Cl for F on fluoride powders, which tests only an order. Over 14 cases, the path's highest point over the free reagent in r²SCAN+rVV10 put 16 of 22 like pairs (73%) in the measured order, where the mark was 75% and chance gives 50%. No other reagent or sort of surface was tested. Si(CH₃)₄, which doesn't react, lay above SiCl₄ on 5 of the 5 fluorides that have both values, where the mark was 5 of 6. No single step's measured barrier was found. RPBE has no dispersion term, so can put a state that dispersion binds, as it does a large adsorbed molecule, far too high. The methods' agreement is therefore also counted without it. A search with twice the effort and another seed led DFT to a highest saddle or a product over 0.1 eV lower in 8 of 28 repeated cases (by up to 1.19 eV), and to another sort of outcome in 3. On bare oxides alone, it found a lower one in 4 of 7. "], "members": [{"member": "AlH(CH₃)₂", "note": "F* + AlH(CH₃)₂ → H* + AlF(CH₃)₂. The gas is bound as an adduct, by its Al to the surface's F. It's on the prepared surface, which can rebuild to a lower form.", "r²SCAN+rVV10": -2.85, "HSE06-D3(BJ)": -2.75, "rev-vdW-DF2": -2.5, "RPBE": -1.55}, {"member": "SiHCl(CH₃)₂", "note": "F* + SiHCl(CH₃)₂ → H* + SiFCl(CH₃)₂. It's on the prepared surface, which can rebuild to a lower form.", "r²SCAN+rVV10": -1.04, "HSE06-D3(BJ)": -1.0, "rev-vdW-DF2": -0.86, "RPBE": -0.03, "ωB97M-V": -0.95}, {"member": "SiH₄", "note": "F* + SiH₄ → H* + SiH₃F. It's on the prepared surface, which can rebuild to a lower form.", "r²SCAN+rVV10": -0.64, "HSE06-D3(BJ)": -0.62, "rev-vdW-DF2": -0.53, "RPBE": -0.02, "ωB97M-V": -0.59}], "agreement": {"margin": 0.03, "all methods but RPBE": {"on_each_member's_sign": {"agree": 3, "disagree": 0}, "on_each_pair's_order": {"agree": 3, "disagree": 0}}, "all methods": {"on_each_member's_sign": {"agree": 1, "disagree": 0, "too_close_to_tell": 2}, "on_each_pair's_order": {"agree": 2, "disagree": 0, "too_close_to_tell": 1}}, "HSE06-D3(BJ) against r²SCAN+rVV10": {"on_each_member's_sign": {"agree": 3, "disagree": 0}, "on_each_pair's_order": {"agree": 3, "disagree": 0}, "mean_difference": 0.0533, "mean_absolute_difference_as_percent_of_the_mean_size": 3.5, "mean_absolute_difference_in_changes_between_members_as_percent_of_their_mean_size": 3.6}, "rev-vdW-DF2 against r²SCAN+rVV10": {"on_each_member's_sign": {"agree": 3, "disagree": 0}, "on_each_pair's_order": {"agree": 3, "disagree": 0}, "mean_difference": 0.213, "mean_absolute_difference_as_percent_of_the_mean_size": 14.1, "mean_absolute_difference_in_changes_between_members_as_percent_of_their_mean_size": 10.9}, "ωB97M-V against r²SCAN+rVV10": {"on_each_member's_sign": {"agree": 2, "disagree": 0}, "on_each_pair's_order": {"agree": 1, "disagree": 0}, "mean_difference": 0.07, "mean_absolute_difference_as_percent_of_the_mean_size": 8.3, "mean_absolute_difference_in_changes_between_members_as_percent_of_their_mean_size": 10.0}, "RPBE against r²SCAN+rVV10": {"on_each_member's_sign": {"agree": 1, "disagree": 0, "too_close_to_tell": 2}, "on_each_pair's_order": {"agree": 2, "disagree": 0, "too_close_to_tell": 1}, "mean_difference": 0.977, "mean_absolute_difference_as_percent_of_the_mean_size": 64.7, "mean_absolute_difference_in_changes_between_members_as_percent_of_their_mean_size": 30.8}}}, {"quantity": "the reaction energy, in eV", "methods_and_checks": ["A model of a step in thermal atomic layer etching. Materials and reagents are varied systematically, so this pair needn't be a known or workable etch. A star marks what is bound to the surface. Each gas is the one written molecule, though some would condense or form dimers, as those of Al and Ga do strongly. Plane-wave PAW DFT on slabs in the DFT code, with no zero-point terms. A learned potential proposed the structures, r²SCAN+rVV10 converged them, and any other method is a single point on those. This sort missed our check against the temperatures at which chlorosilanes begin to exchange Cl for F on fluoride powders, which tests only an order. Over 14 cases, the path's highest point over the free reagent in r²SCAN+rVV10 put 16 of 22 like pairs (73%) in the measured order, where the mark was 75% and chance gives 50%. No other reagent or sort of surface was tested. Si(CH₃)₄, which doesn't react, lay above SiCl₄ on 5 of the 5 fluorides that have both values, where the mark was 5 of 6. No single step's measured barrier was found. RPBE has no dispersion term, so can put a state that dispersion binds, as it does a large adsorbed molecule, far too high. The methods' agreement is therefore also counted without it. A search with twice the effort and another seed led DFT to a highest saddle or a product over 0.1 eV lower in 8 of 28 repeated cases (by up to 1.19 eV), and to another sort of outcome in 3. On bare oxides alone, it found a lower one in 4 of 7. "], "members": [{"member": "AlH(CH₃)₂", "note": "F* + AlH(CH₃)₂ → H* + AlF(CH₃)₂. It's on the prepared surface, which can rebuild to a lower form.", "r²SCAN+rVV10": -1.05, "HSE06-D3(BJ)": -1.29, "rev-vdW-DF2": -1.29, "RPBE": -1.62}, {"member": "SiHCl(CH₃)₂", "note": "F* + SiHCl(CH₃)₂ → H* + SiFCl(CH₃)₂. It's on the prepared surface, which can rebuild to a lower form. The surface after is in the lowest form that was found with the ligand on that atom, and not the path's own. In that form, 2 of the surface's own F have gone to new sites, and that state's energy includes this, on which the methods can differ much.", "r²SCAN+rVV10": -0.57, "rev-vdW-DF2": -0.77, "RPBE": -1.07, "HSE06-D3(BJ)": -0.78, "ωB97M-V": -0.57}, {"member": "SiH₄", "note": "F* + SiH₄ → H* + SiH₃F. It's on the prepared surface, which can rebuild to a lower form. The surface after is in the lowest form that was found with the ligand on that atom, and not the path's own. In that form, 2 of the surface's own F have gone to new sites, and that state's energy includes this, on which the methods can differ much.", "r²SCAN+rVV10": -0.26, "rev-vdW-DF2": -0.5, "RPBE": -0.82, "HSE06-D3(BJ)": -0.51, "ωB97M-V": -0.29}], "agreement": {"margin": 0.03, "all methods but RPBE": {"on_each_member's_sign": {"agree": 3, "disagree": 0}, "on_each_pair's_order": {"agree": 3, "disagree": 0}}, "all methods": {"on_each_member's_sign": {"agree": 3, "disagree": 0}, "on_each_pair's_order": {"agree": 3, "disagree": 0}}, "HSE06-D3(BJ) against r²SCAN+rVV10": {"on_each_member's_sign": {"agree": 3, "disagree": 0}, "on_each_pair's_order": {"agree": 3, "disagree": 0}, "mean_difference": -0.233, "mean_absolute_difference_as_percent_of_the_mean_size": 37.2, "mean_absolute_difference_in_changes_between_members_as_percent_of_their_mean_size": 5.1}, "rev-vdW-DF2 against r²SCAN+rVV10": {"on_each_member's_sign": {"agree": 3, "disagree": 0}, "on_each_pair's_order": {"agree": 3, "disagree": 0}, "mean_difference": -0.227, "mean_absolute_difference_as_percent_of_the_mean_size": 36.2, "mean_absolute_difference_in_changes_between_members_as_percent_of_their_mean_size": 5.1}, "ωB97M-V against r²SCAN+rVV10": {"on_each_member's_sign": {"agree": 2, "disagree": 0}, "on_each_pair's_order": {"agree": 1, "disagree": 0}, "mean_difference": -0.015, "mean_absolute_difference_as_percent_of_the_mean_size": 3.6, "mean_absolute_difference_in_changes_between_members_as_percent_of_their_mean_size": 9.7}, "RPBE against r²SCAN+rVV10": {"on_each_member's_sign": {"agree": 3, "disagree": 0}, "on_each_pair's_order": {"agree": 3, "disagree": 0}, "mean_difference": -0.543, "mean_absolute_difference_as_percent_of_the_mean_size": 86.7, "mean_absolute_difference_in_changes_between_members_as_percent_of_their_mean_size": 8.9}}}]}